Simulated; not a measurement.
{"formula": "BaScHO2", "space_group": "P3_221", "property": "orbital make-up of the electronic states", "method": {"name": "r²SCAN, with Löwdin's projections of the states", "program": "our DFT code", "known_error": "In our tests on 61 crystals, our DFT code and VASP agreed within 0.05 eV on a centre and 1 point on a share nine times in ten, but another choice of orbitals often changes a share by 10 to 60% of itself, and typically moves a centre by 0.1 eV, or by 0.3 for an early metal's d and 0.7 for a metal's p."}, "notes": ["Our DFT code projects the states on free atoms' orbitals, made orthogonal by Löwdin's method, and our own script averages over energy, so counts and shares are approximate.", "A shell's centre is the mean energy of the middle 80% of its filled states, over all its element's atoms, and its marks are the means around their 10% and 90% points. Its count includes its share of the bonds, so a formally empty shell has one too.", "What a shell has below the lowest energy that is counted, as in the 2s bands of N, O and F, is left out, so its count can be short.", "Energies are from the valence-band top, and states are counted down to −12 eV, or −17 for Ba 5p. A shell may have gaps between its marks, so its centre is a mean and needn't be a level. Weight in a distant band can pull a mark far out, and the centre too.", "The shares of the highest filled and the lowest empty state are means over any states that are degenerate with them. Those within 0.3 eV can differ, since a flatter band nearby can outweigh that state.", "The rest of the states lies in shells that aren't named, such as most elements' outer s, or in no orbital, as between the atoms. Most metals' empty p shells aren't projected on, so their neighbours' counts and shares take in part of that weight.", "The empty d shell of Ba is projected on for the shares, and not for the counts.", "The d shells of Ba and Sc are wide enough to take in part of the neighbours' states, so their weight in the filled states can be too high.", "These states are calculated without spin–orbit coupling, which would split Ba 5p.", "The remaining notes are on the crystal's structure and ground state.", "The gap in r²SCAN is typically 20 to 30% too narrow, by our tests."], "values": {"filled_shells": {"Ba 5p": {"electrons_per_atom": 5.9, "centre_eV": -10.92, "lower_mark_eV": -11.2, "upper_mark_eV": -10.2}, "Sc 3d": {"electrons_per_atom": 1.4, "centre_eV": -2.07, "lower_mark_eV": -3.4, "upper_mark_eV": -1.1}, "O 2p": {"electrons_per_atom": 5.1, "centre_eV": -1.72, "lower_mark_eV": -2.8, "upper_mark_eV": -0.6}, "H 1s": {"electrons_per_atom": 1.5, "centre_eV": -1.49, "lower_mark_eV": -3.1, "upper_mark_eV": -0.3}}, "shares_within_0.3_eV_of_the_valence_band_top_percent": {"O 2p": 64, "H 1s": 27, "Ba 5d": 5, "Sc 3d": 3, "the rest": 2}, "shares_within_0.3_eV_of_the_conduction_band_bottom_percent": {"Sc 3d": 62, "Ba 5d": 27, "O 2p": 5, "the rest": 6}, "shares_of_the_highest_filled_state_percent": {"O 2p": 50, "H 1s": 43, "Sc 3d": 3, "Ba 5d": 2, "the rest": 2}, "shares_of_the_lowest_empty_state_percent": {"Ba 5d": 48, "Sc 3d": 45, "O 2p": 3, "the rest": 4}}, "structure": {"cell": {"a": 5.896, "c": 7.174}, "sites": [["Ba", "3a", 0.3383, 0, "2/3"], ["Sc", "3b", 0.3628, 0, "1/6"], ["O", "6c", 0.1479, 0.6557, 0.0181], ["H", "3a", 0.8569, 0, "2/3"]], "relaxed_in": "r²SCAN", "starting_structure": "a calculated one from the Open Quantum Materials Database"}, "ground_state": {"method": "r²SCAN", "program": "our DFT code", "energy_above_hull_meV_per_atom": 0, "magnetic_order": "none"}, "notes_on_the_results": {"notes": ["The highest energy at which Ba 5p holds most of the states is −10.66 eV, and the next band begins 7.30 eV above that."]}, "run_times": {"this_property": ["Our DFT code, r²SCAN single point with density of states, 2 runs (15 atoms, 100 k-points, 968-point k-mesh for the density of states): 19 to 27 s each on 16 vCPUs (AMD EPYC).", "Of these, the runs added for the analysis of the shells (methods run: r²SCAN) used 5.1 vCPU-minutes.", "Of these, the runs added for the analysis of the band edges (methods run: r²SCAN) used 7.2 vCPU-minutes.", "A calculation may also rest on runs that weren't added for it."]}}